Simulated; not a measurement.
{"formula": "Y8CSe4S3", "space_group": "R-3m", "property": "Bader charges", "method": {"name": "r²SCAN, with Bader's analysis of the density", "program": "our DFT code", "known_error": "In our tests on over 100 crystals, our DFT code's and VASP's mean charges of an element differed by 0.01 e in the median, and by about 0.3 e at most, in perchlorates, where our DFT code's match a calculation with all the electrons."}, "notes": ["Sites are numbered by element in the order of the structure's list, and are given only where an element's atoms differ by 0.05 e or more.", "A Bader charge is not an oxidation state: in a salt it's usually smaller, and in an alloy it also counts how the atoms share the space.", "Our own script averages the atoms' charges, and gives any maximum of the density on a bond between two like atoms of a non-metal or metalloid to those atoms.", "Electrons between the atoms, as in an electride, count as an atom's unless the density has a maximum there."], "values": {"mean_charges_e": {"Y": 1.73, "C": -2.5, "Se": -1.53, "S": -1.74}, "charges_of_unlike_sites_e": {"Se1": -1.46, "Se2": -1.55}, "mean_basin_volumes_Å3": {"Y": 15.5, "C": 22.2, "Se": 31.4, "S": 26.9}}, "structure": {"cell": {"a": 7.867, "c": 19.739}, "sites": [["Y", "6c", 0, 0, 0.2573], ["Y", "18h", 0.154, 0.846, 0.0716], ["C", "3a", 0, 0, 0], ["Se", "3b", 0, 0, 0.5], ["Se", "9d", 0.5, 0, 0.5], ["S", "9e", 0.5, 0, 0]], "relaxed_in": "r²SCAN", "starting_structure": "a calculated one from the Alexandria database"}, "ground_state": {"method": "r²SCAN", "program": "our DFT code", "energy_above_hull_meV_per_atom": 0, "magnetic_order": "none"}, "run_times": {"this_property": ["Our DFT code, r²SCAN single point with Bader charges (16 atoms, 9×9×9 k-mesh): 23 s on 16 vCPUs (AMD EPYC)."]}}